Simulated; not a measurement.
{"formula": "PdZrSe2", "space_group": "P2_1/c", "property": "electric field gradients and quadrupole couplings", "method": {"name": "r²SCAN+rVV10", "program": "dft", "known_error": "In our tests on 74 crystals, 83 quadrupole couplings of various elements lay typically 10% from the measured ones, and within 25% four times in five, though small ones can be far off."}, "notes": ["The gradients are for atoms at rest. Vzz is the tensor's principal value of largest size. A coupling is the size of eQVzz/h, for the isotope's tabulated quadrupole moment Q (Stone, IAEA, INDC(NDS)-0833, 2021). A site's number counts its element's sites in the structure's order."], "caution": "Some of these results are doubtful; see the notes after them.", "structure": {"cell": {"a": 7.5, "b": 6.775, "c": 8.364, "beta": 118.32}, "sites": [["Pd", "4e", 0.114, 0.1626, 0.06], ["Zr", "4e", 0.0523, 0.5477, 0.8183], ["Se", "4e", 0.2247, 0.7084, 0.1681], ["Se", "4e", 0.3184, 0.2433, 0.3933]], "relaxed_in": "r²SCAN+rVV10", "starting_structure": "a calculated one from the Alexandria database"}, "values": {"sites": {"Pd": {"Vzz_1e21_V_per_m2": null}, "Zr": {"Vzz_1e21_V_per_m2": -8.4, "asymmetry": 0.98, "isotope": "91Zr", "quadrupole_coupling_size_MHz": 35.8, "highest_NQR_line_MHz": 9.48}, "Se1": {"Vzz_1e21_V_per_m2": 16.2, "asymmetry": 0.17}, "Se2": {"Vzz_1e21_V_per_m2": 16.0, "asymmetry": 0.83}}}, "ground_state": {"method": "r²SCAN+rVV10", "program": "dft", "energy_above_hull_meV_per_atom": 139, "magnetic_order": "none"}, "notes_on_the_results": {"notes": ["In 10²¹ V/m², Vzz comes out as +10.0 (asymmetry 0.41) at Pd. That isn't given as a value, since it's what is left of large parts that cancel, on which our codes have disagreed.", "Where the asymmetry is near 1, Vzz's sign and axis say little.", "The remaining notes are on the crystal's structure and ground state.", "In r²SCAN+rVV10, a gap as narrow as this crystal's is often half the real one, or less."]}, "run_times": {"this_property": ["r²SCAN+rVV10 single point with electric field gradients (16 atoms, 120 k-points): 16 s on 16 vCPUs (AMD EPYC)."]}}